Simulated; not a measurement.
{"formula": "CaY4Ag5", "space_group": "P4/mmm", "property": "Bader charges", "method": {"name": "r²SCAN, with Bader's analysis of the density", "program": "our DFT code", "known_error": "In our tests on over 100 crystals, our DFT code's and VASP's mean charges of an element differed by 0.01 e in the median, and by about 0.3 e at most, in perchlorates, where our DFT code's match a calculation with all the electrons."}, "notes": ["Sites are numbered by element in the order of the structure's list, and are given only where an element's atoms differ by 0.05 e or more.", "A Bader charge is not an oxidation state: in a salt it's usually smaller, and in an alloy it also counts how the atoms share the space.", "Our own script averages the atoms' charges, and gives any maximum of the density on a bond between two like atoms of a non-metal or metalloid to those atoms.", "Electrons between the atoms, as in an electride, count as an atom's unless the density has a maximum there."], "values": {"mean_charges_e": {"Ca": 1.33, "Y": 1.6, "Ag": -1.54}, "charges_of_unlike_sites_e": {"Ag1": -1.61, "Ag2": -1.49, "Ag3": -1.57}, "mean_basin_volumes_Å3": {"Ca": 15.4, "Y": 17.2, "Ag": 31.4}}, "structure": {"cell": {"a": 3.629, "c": 18.29}, "sites": [["Ca", "1a", 0, 0, 0], ["Y", "2g", 0, 0, 0.2023], ["Y", "2g", 0, 0, 0.4012], ["Ag", "1d", 0.5, 0.5, 0.5], ["Ag", "2h", 0.5, 0.5, 0.1089], ["Ag", "2h", 0.5, 0.5, 0.3012]], "relaxed_in": "r²SCAN", "starting_structure": "a calculated one from the Open Quantum Materials Database"}, "ground_state": {"method": "r²SCAN", "program": "our DFT code", "energy_above_hull_meV_per_atom": 6, "magnetic_order": "none"}, "run_times": {"this_property": ["Our DFT code, r²SCAN single point with Bader charges (10 atoms, 392 k-points): 28 s on 4 vCPUs (AMD EPYC)."]}}